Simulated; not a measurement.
{"formula": "Mg2Ge2As3P", "space_group": "C2", "property": "quasiparticle band gap", "method": {"name": "G₀W₀ from r²SCAN, without phonons or spin–orbit coupling, but for the values that name the coupling", "program": "dft", "known_error": "In our tests on 44 semiconductors without heavy atoms, none an oxide, G₀W₀ from r²SCAN missed the measured band gap by 0.15 eV on average, and was more often too wide."}, "notes": ["For the gap with spin–orbit coupling, each band edge is moved as the coupling moves it in r²SCAN.", "The DFT code gives the quasiparticle levels, and our own scripts extrapolate them in plane waves and k-points and interpolate them onto a denser mesh of k-points."], "values": {"band_gap_eV": 1.98, "gap_type": "direct", "valence_top_at": "Γ", "conduction_bottom_at": "Γ", "least_direct_gap_eV": 1.98, "numerical_error_eV": 0.06, "quasiparticle_weight_at_valence_top": 0.76, "quasiparticle_weight_at_conduction_bottom": 0.78, "gap_between_the_same_states_in_r²SCAN_eV": 1.46, "gap_between_the_same_states_with_bare_exchange_eV": 6.6, "band_gap_with_spin_orbit_eV": 1.95, "least_direct_gap_with_spin_orbit_eV": 1.95}, "structure": {"cell": {"a": 12.411, "b": 5.931, "c": 5.892, "beta": 117.86}, "sites": [["Mg", "4c", 0.1209, 0, 0.8637], ["Ge", "4c", 0.1235, 0.488, 0.3786], ["As", "2a", 0, 0.7149, 0], ["As", "4c", 0.2501, 0.7412, 0.727], ["P", "2b", 0, 0.2741, 0.5]], "relaxed_in": "r²SCAN", "starting_structure": "a calculated one from the Open Quantum Materials Database"}, "ground_state": {"method": "r²SCAN", "program": "dft", "energy_above_hull_meV_per_atom": 12, "band_gap_eV": 1.46, "magnetic_order": "none"}, "notes_on_the_results": {"notes": ["On 64 k-points, with the screening and the empty bands cut off at 100 eV, G₀W₀'s gap is an unconverged 2.00 eV. Extrapolating the mesh, from 32 and 64 points, changes that by +0.03 eV. Extrapolating the basis, by runs with harder PAW files and cutoffs of up to 260 eV on a coarser mesh, and by a remainder that is fitted to higher cutoffs in small cells, changes it by −0.04 eV. The numerical error is about ±0.06 eV, mostly from the basis."]}, "run_times": {"this_property": ["G₀W₀@r²SCAN quasiparticle energies with their ground state, 3 runs (8 atoms): from 13 s (32 k-points, 484 bands, 100 eV screening cutoff) to 47 s (4×4×4 k-mesh, 484 bands, 100 eV screening cutoff) on 16 vCPUs, summing to 97 s.", "G₀W₀@r²SCAN quasiparticle energies with their ground state, 3 runs (8 atoms, 4 k-points): from 6 s (484 bands, 100 eV screening cutoff) to 19 s (972 bands, 165 eV screening cutoff) on 4 vCPUs (AMD EPYC), summing to 36 s.", "r²SCAN single point with band energies (8 atoms, 60 k-points, bands at 18 k-points): 11 s on 4 vCPUs (Intel Xeon 6975P-C).", "r²SCAN+SOC single point with band energies (8 atoms, 60 k-points, with a search for the band edges over many further k-points): 28 s on 4 vCPUs (Intel Xeon 6975P-C).", "Together these used 31 vCPU-minutes."]}}